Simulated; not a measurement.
{"formula": "Hf2MnCo2Al5", "space_group": "P4/mbm", "property": "relaxed structure and formation energy", "method": {"name": "r²SCAN", "program": "dft", "known_error": "On magnetic metals in our tests, it missed measured formation enthalpies by 0.08 eV per atom and volumes by 2% on average. Its competing phases and elements may have used any of our builds. Put on one zero, their energies agreed within 0.13 meV per atom in nine of ten, but about one magnetic run in fifty ended in another state."}, "notes": ["A learned potential took the relaxation's first steps, and DFT finished it. No distortion of lower symmetry was looked for, except any that an order of spins or orbitals brings, so the crystal may be unstable against one.", "The values with spin–orbit coupling rest on a further run, with no atom moved and the spins started along c. All the others leave it out.", "The hull is built from a list of measured and predicted phases of these elements, in the same method. Most of those were relaxed by a learned potential and then loosely by DFT, which in a few left the potential's cell as it was.", "In our tests the cohesive energies of 22 transition metals missed by 0.4 eV per atom on average, and a compound carries its elements' errors in proportion.", "The states at the Fermi level are averaged over about 0.1 eV.", "A label such as Al1 counts that element's sites, in the structure's order.", "Our list of phases has no other structure of this formula, so none was compared.", "r²SCAN puts the magnetic metals Cr, Fe and Co too low in energy beside many of their compounds, so one that has been made can seem unstable, most of all where that element is among its competing phases. In our tests, the formation energies of CoSb, Co₂P, Zr₂Co, HfCo₂, FeGe, FeSi and Cr₃Si lay about 0.1 to 0.2 eV per atom above measured ones, but those of Pt's alloys with Cr or Fe (CrPt₃, FePt, FePt₃ and Fe₃Pt) lay about as far below.", "r²SCAN can give a metal moments that are too large, or that the real one lacks, and can choose the wrong order."], "values": {"formation_energy_eV_per_atom": -0.458, "energy_above_hull_meV_per_atom": 51, "cohesive_energy_eV_per_atom": 4.79, "band_gap_eV": 0.0, "states_at_fermi_level_per_eV_per_atom": 0.44, "unenhanced_sommerfeld_coefficient_mJ_per_K2_per_mol_of_atoms": 1.03, "density_g_per_cm3": 7.27, "volume_Å3_per_atom": 15.17, "magnetic_order": "antiferromagnetic", "kind_of_order_is_decided_in_this_method": true, "net_moment_μB_per_formula_unit": 0.0, "formation_energy_with_spin_orbit_eV_per_atom": -0.459, "band_gap_with_spin_orbit_eV": 0.0, "states_at_fermi_level_with_spin_orbit_per_eV_per_atom": 0.44, "dimensions_of_bonding": 3, "is_polar": false, "nearest_neighbours_Å": {"Co–Al": 2.44, "Hf–Co": 2.57, "Mn–Al": 2.76}, "neighbours": {"Hf": "3 Co (1 at 2.57 and 2 at 2.63 Å), 10 Al (2 at 2.95, 4 at 3.01 and 4 at 3.07 Å) and 2 Mn at 3.24 Å", "Mn": "8 Al at 2.76 Å and 4 Hf at 3.24 Å", "Co": "6 Al (2 at 2.44 and 4 at 2.53 Å), 3 Hf (1 at 2.57 and 2 at 2.63 Å) and 1 Co at 2.90 Å", "Al1": "4 Co at 2.44 Å, 4 Al at 2.61 Å and 4 Hf at 2.95 Å", "Al2": "2 Co at 2.53 Å, 4 Al (1 at 2.61, 2 at 2.73 and 1 at 2.78 Å), 2 Mn at 2.76 Å and 4 Hf (2 at 3.01 and 2 at 3.07 Å)"}, "shortest_distances_of_other_pairs_Å": {"Mn–Co": 3.52, "Hf–Hf": 3.94, "Mn–Mn": 3.94}, "lowest_mixture_of_other_formulas": [{"formula": "Hf2MnAl3", "space_group": "P6_3/mmc", "share_of_atoms": 0.6, "formation_energy_eV_per_atom": -0.489, "structure_is_from": "Alexandria"}, {"formula": "CoAl", "space_group": "Pm-3m", "share_of_atoms": 0.4, "formation_energy_eV_per_atom": -0.537, "structure_is_from": "the Materials Project"}], "energy_above_that_mixture_meV_per_atom": 51}, "structure": {"cell": {"a": 8.781, "c": 3.936}, "sites": [["Hf", "4g", 0.1765, 0.6765, 0], ["Mn", "2a", 0, 0, 0], ["Co", "4g", 0.3832, 0.8832, 0], ["Al", "2c", 0, 0.5, 0.5], ["Al", "8j", 0.0661, 0.2101, 0.5]], "relaxed_in": "r²SCAN", "before_relaxation": {"source": "a calculated one from the Alexandria database", "space_group": "P4/mbm", "cell": {"a": 8.804, "c": 3.946}, "sites": [["Hf", "4g", 0.1767, 0.6767, 0], ["Mn", "2a", 0, 0, 0], ["Co", "4g", 0.3824, 0.8824, 0], ["Al", "2c", 0, 0.5, 0.5], ["Al", "8j", 0.0658, 0.2079, 0.5]]}}, "notes_on_the_results": {"notes": ["The formation energy is relative to hcp Hf, antiferromagnetic δ-Mn (lower in r²SCAN than its usual form), ferromagnetic fcc Co (lower in r²SCAN than its usual form) and fcc Al."]}, "run_times": {"relaxation_and_ground_state": ["The learned potential PET-OMat, first guess at the structure, which DFT may not use (20 atoms): 12 s on 4 vCPUs (AMD EPYC).", "r²SCAN single point, 3 runs (20 atoms, spin-polarised): from 37 s (96 k-points, light settings) to 52 s (108 k-points, light settings) on 4 vCPUs (Intel Xeon), summing to 2.1 min.", "r²SCAN single point, 7 runs (spin-polarised): from 12 s (20 atoms, 108 k-points, light settings) to 64 s (40 atoms, 48 k-points, light settings) on 16 vCPUs (Intel Xeon), summing to 4.0 min.", "r²SCAN relaxation, 2 runs (20 atoms, 126 k-points, spin-polarised): 40 s (5 steps) and 52 s (4 steps) on 16 vCPUs (Intel Xeon).", "r²SCAN single point with band energies (20 atoms, 288 k-points, bands at 122 k-points, spin-polarised): 36 s on 16 vCPUs (AMD EPYC).", "r²SCAN single point with density of states (20 atoms, 64 k-points, 512-point k-mesh for the density of states, spin-polarised): 54 s on 16 vCPUs (Intel Xeon).", "r²SCAN+SOC single point with density of states (20 atoms, 64 k-points, 512-point k-mesh for the density of states): 2.4 min on 16 vCPUs (Intel Xeon).", "Together these used 2.7 vCPU-hours."]}}